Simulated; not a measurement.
{"formula": "Zr2Co3Ni4", "space_group": "Fmmm", "property": "plasma frequency and Fermi velocity", "method": {"name": "r²SCAN", "program": "The DFT code and BoltzTraP2 26.3.1", "known_error": "In our tests on 28 metals, its plasma frequencies missed the measured ones by 13% in the median and were mostly too high, most of all in the magnets Fe and FeSn, at 1.7 and 2.6 times the measured."}, "notes": ["BoltzTraP2 interpolated the bands from 828 irreducible k-points. The sums over the Fermi surface are at 300 K, without spin–orbit coupling. The plasma frequency is Drude's, unscreened. All electrons are taken to have one mean free path λ, which isn't calculated. Correlations that make electrons heavier are left out.", "These are the figures of the magnetic order that is given, and can change much with that order.", "The remaining notes are on the crystal's structure and ground state.", "r²SCAN puts the magnetic metals Cr, Fe and Co too low in energy beside many of their compounds, so one that has been made can seem unstable, most of all where that element is among its competing phases.", "r²SCAN can give a metal moments that are too large, or that the real one lacks, and can choose the wrong order."], "caution": "The crystal's structure or ground state is in some doubt; see the notes after the results.", "structure": {"cell": {"a": 4.593, "b": 8.238, "c": 12.201}, "sites": [["Zr", "8i", 0, 0, 0.3629], ["Co", "4a", 0, 0, 0], ["Co", "8e", 0.25, 0.25, 0], ["Ni", "16m", 0, 0.166, 0.1722]], "relaxed_in": "r²SCAN", "starting_structure": "a calculated one from the Alexandria database"}, "values": {"plasma_frequency_eV": 3.38, "rms_fermi_velocity_1e5_m_per_s": 3.09, "resistivity_times_mean_free_path_1e-16_ohm_m2": 14.2, "lowest_plasma_frequency_eV": 3.05, "highest_plasma_frequency_eV": 3.55, "resistivity_times_mean_free_path_along_best_axis_1e-16_ohm_m2": 12.7, "resistivity_times_mean_free_path_along_worst_axis_1e-16_ohm_m2": 17.4, "spin_polarisation_of_current_percent": 12}, "ground_state": {"method": "r²SCAN", "program": "dft", "energy_above_hull_meV_per_atom": 14, "magnetic_order": "ferromagnetic", "kind_of_order_is_decided_in_this_method": false}, "notes_on_the_results": {"notes": ["The plasma frequency is 3.55 eV along c, 3.52 along a and 3.05 along b, with a root mean square of 3.38.", "The resistivity times λ is 12.7 × 10⁻¹⁶ Ω m² along c, 13.4 along a and 17.4 along b, with a harmonic mean of 14.2.", "The mean plasma frequency is 2.53 eV for the majority spin and 2.24 eV for the minority spin, which add in squares. In these sums the two spins have 0.23 and 0.36 states per eV and atom, with root-mean-square velocities of 3.73 and 2.62 × 10⁵ m/s. With one relaxation time, the current's spin polarisation is 12%, in favour of the majority spin.", "The remaining notes are on the crystal's structure and ground state.", "The magnetic order is undecided, since the lowest states are too close to rank with confidence."]}, "run_times": {"this_property": ["r²SCAN single point with band energies, 6 runs (9 atoms, 768 k-points, spin-polarised): from 19 s (bands at 120 k-points) to 36 s (bands at 320 k-points) on 16 vCPUs (AMD EPYC), summing to 3.1 min.", "BoltzTraP2, band interpolation and Boltzmann transport, 3 runs (9 atoms, 15 bands): from 7 s (120 irreducible k-points) to 8 s (320 irreducible k-points) on 4 vCPUs (AMD EPYC), summing to 22 s.", "Together these used 51 vCPU-minutes."]}}